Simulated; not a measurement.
{"formula": "Y2Fe3Si5", "space_group": "P4/mnc", "property": "surface energy and work function", "of": {"face": "(1 0 0)", "termination": "Y, with 3 Si at 0.88 Å beneath it as cut"}, "method": {"name": "r²SCAN on a slab", "program": "dft"}, "notes": ["The cut isn't flat, but goes round some atoms.", "The cut breaks 21.2 Y–Si (2.96 to 3.01 Å), 14.1 Fe–Si (2.34 to 2.42 Å), 7.1 Y–Fe (3.09 Å) and 7.1 Y–Y (3.60 Å) bonds per nm², for the two new faces together.", "The slab is bare and stoichiometric. A learned potential (PET-OMat) chose its cut and starting positions, from which r²SCAN relaxed it.", "The remaining notes are on the crystal's structure and ground state.", "r²SCAN puts the magnetic metals Cr, Fe and Co too low in energy beside many of their compounds, so one that has been made can seem unstable, most of all where that element is among its competing phases.", "r²SCAN can give a metal moments that are too large, or that the real one lacks, and can choose the wrong order."], "caution": "Some of these results are doubtful; see the notes after them.", "structure": {"cell": {"a": 10.304, "c": 5.504}, "sites": [["Y", "8h", 0.0689, 0.2371, 0], ["Fe", "4d", 0, 0.5, 0.25], ["Fe", "8h", 0.3539, 0.6241, 0], ["Si", "4e", 0, 0, 0.2756], ["Si", "8g", 0.1777, 0.6777, 0.25], ["Si", "8h", 0.1785, 0.4802, 0]], "relaxed_in": "r²SCAN", "starting_structure": "a calculated one from the Materials Project", "slab": {"atoms": 80, "thickness_A": 10.3, "surface_cell": {"a": 5.5, "b": 20.61, "gamma": 90.0}}}, "values": {"surface_energy_J_per_m2": null, "work_function_eV": null}, "ground_state": {"method": "r²SCAN", "program": "dft", "energy_above_hull_meV_per_atom": 6, "magnetic_order": "antiferromagnetic"}, "notes_on_the_results": {"notes": ["The slab, or the cell that it's set against, may not have kept the crystal's state of spins and orbitals. So its figures are unreliable, and none is given as a value."], "on_the_method": {"known_error": "None applies, since it gives no value."}}, "run_times": {"this_property": ["The learned potential PET-OMat, first guess at the structure, which DFT may not use (80 atoms): 8 s on 4 vCPUs (Intel Xeon).", "The learned potential PET-OMat, screening and relaxations of candidate slabs, 2 runs (at most 96 atoms): 95 s (2 faces) and 2.1 min (1 face) on 16 vCPUs (AMD EPYC).", "r²SCAN relaxation in a fixed cell, 3 runs (80 atoms, spin-polarised, cell with vacuum): from 6.7 min (21 k-points, 6 steps) to 20 min (21 k-points, 10 steps) on 16 vCPUs (AMD EPYC), summing to 36 min.", "r²SCAN single point, 5 runs (80 atoms, spin-polarised): from 3.8 min (200 k-points) to 9.7 min (40 k-points, cell with vacuum) on 16 vCPUs (AMD EPYC), summing to 32 min.", "Together these used 19 vCPU-hours.", "These runs were for 3 cuts of its faces together."]}}